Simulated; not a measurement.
{"formula": "Ca3SiO", "space_group": "Imma", "property": "surface energy and band edges", "of": {"face": "(0 1 1)", "terminations": ["half a plane of Ca, with Si at 0.10 Å beneath it as cut", "half a plane of Ca, with O at 1.26 Å beneath it as cut"]}, "method": {"name": "r²SCAN on a slab", "program": "dft"}, "notes": ["The cut leaves half of one plane on each side, and a face that ends in a whole plane can have very different values.", "The cut breaks 15.7 Ca–Si (3.20 to 3.45 Å) and 7.9 Ca–O (2.36 Å) bonds per nm², besides 5.2 Ca–Si (3.57 Å) contacts, for the two new faces together.", "The slab's two sides differ, so its energy and stress are their means, and any pair of numbers is in the order of the terminations.", "The slab is bare and stoichiometric. A learned potential (PET-OMat) chose its cut.", "The remaining notes are on the crystal's structure and ground state.", "A measured crystal that otherwise matches it is reported with a distortion to a lower symmetry, which the calculated one lacks."], "caution": "Some of these results are doubtful; see the notes after them.", "structure": {"cell": {"a": 6.637, "b": 9.388, "c": 6.66}, "sites": [["Ca", "4e", 0, 0.25, 0.0368], ["Ca", "8g", 0.25, 0.5185, 0.25], ["Si", "4e", 0, 0.25, 0.5011], ["O", "4a", 0, 0, 0]], "relaxed_in": "r²SCAN", "starting_structure": "a calculated one from the Materials Project", "slab": {"atoms": 80, "thickness_A": 21.7, "surface_cell": {"a": 6.64, "b": 11.51, "gamma": 90.0}}}, "values": {"mean_surface_energy_J_per_m2": null, "ionisation_energy_eV": null, "electron_affinity_eV": null}, "ground_state": {"method": "r²SCAN", "program": "dft", "energy_above_hull_meV_per_atom": 0, "magnetic_order": "none"}, "notes_on_the_results": {"notes": ["As cut, the slab has an electric field inside, from a polar cut or from charge that passes between its sides, and it wasn't relaxed. Another termination of this face needn't have one. Such a field tilts a slab's levels, and makes its energy depend on its thickness. So its figures are unreliable, and none is given as a value.", "The remaining notes are on the crystal's structure and ground state.", "In r²SCAN, a gap as narrow as this crystal's is often half the real one, or less."], "on_the_method": {"known_error": "None applies, since it gives no value."}}, "run_times": {"this_property": ["The learned potential PET-OMat, first guess at the structure, which DFT may not use (10 atoms): 9 s on 4 vCPUs (AMD EPYC).", "The learned potential PET-OMat, screening and relaxations of candidate slabs, 4 runs (at most 128 atoms): from 64 s (1 face) to 4.8 min (12 faces) on 16 vCPUs, summing to 8.8 min.", "r²SCAN relaxation in a fixed cell, 6 runs (cell with vacuum): from 3.0 min (60 atoms, 12 k-points, 5 steps) to 13 min (60 atoms, 8 k-points, 15 steps) on 16 vCPUs, summing to 43 min.", "r²SCAN single point, 23 runs: from 9 s (20 atoms, 105 k-points) to 8.6 min (80 atoms, 45 k-points, cell with vacuum) on 16 vCPUs, summing to 35 min.", "r²SCAN single point, 4 runs: from 13 s (10 atoms, 165 k-points) to 19 s (10 atoms, 175 k-points) on 4 vCPUs, summing to 60 s.", "r²SCAN single point (100 atoms, 45 k-points, cell with vacuum): 7.4 min on 32 vCPUs (AMD EPYC).", "r²SCAN single point with band energies, 3 runs (15 k-points, cell with vacuum): from 1.8 min (60 atoms, bands at 17 k-points) to 6.5 min (80 atoms, bands at 17 k-points) on 16 vCPUs, summing to 12 min.", "r²SCAN single point with band energies, 2 runs (10 atoms, bands at 1 k-point): 7 s (4×4×4 k-mesh) and 9 s (108 k-points) on 4 vCPUs (Intel Xeon).", "HSE06 single point, 2 runs: 25 s (10 atoms, 4×4×4 k-mesh) and 12 min (40 atoms, 6 k-points, cell with vacuum) on 16 vCPUs (AMD EPYC).", "HSE06 single point, unfinished, 2 runs (60 atoms, 6 k-points, cell with vacuum): 5.0 h each on 16 vCPUs.", "Together these used 194 vCPU-hours.", "These runs were for 7 cuts of its faces together."]}}